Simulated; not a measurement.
{"formula": "RbTl2In3Cl6", "space_group": "C2/m", "property": "spin–orbit splittings at the band edges", "method": {"name": "r²SCAN with spin–orbit coupling", "program": "dft", "known_error": "In our tests on 11 semiconductors with no atom heavier than tellurium, r²SCAN's split-off energies were typically 5% under the measured ones (in Carrier and Wei, arXiv:cond-mat/0403409), while its gaps are usually too narrow, and its spin splittings have had only one test against measurement (Sakano et al., arXiv:1205.3005)."}, "notes": ["The bands, and so the gap, were made self-consistent with spin–orbit coupling, with no atom moved.", "The crystal has an inversion, which with time reversal keeps every level twofold, so no band's spins are split.", "Coordinates of k are in the reciprocal axes of the conventional cell.", "The remaining notes are on the crystal's structure and ground state.", "Without spin–orbit coupling, the gap in r²SCAN+rVV10 of a halide of Tl or Pb is typically about 10% too narrow.", "With spin–orbit coupling a gap in r²SCAN+rVV10 is usually too narrow, so it needn't be nearer the real one than the gap without."], "values": {"r²SCAN_gap_without_the_coupling_eV": 2.48, "r²SCAN_gap_with_the_coupling_eV": 2.36, "valence_top_at": "zone-boundary point k = (0, 1, 0)", "conduction_bottom_at": "zone-boundary point k = (0, 1, 0)", "valence_spin_splitting_meV": 0, "valence_spin_splitting_coefficient_α_eV_Å": 0, "conduction_spin_splitting_meV": 0, "conduction_spin_splitting_coefficient_α_eV_Å": 0}, "structure": {"cell": {"a": 7.823, "b": 13.512, "c": 7.797, "beta": 109.44}, "sites": [["Rb", "2a", 0, 0, 0], ["Tl", "4g", 0, 0.3326, 0], ["In", "2d", 0, 0.5, 0.5], ["In", "4h", 0, 0.1658, 0.5], ["Cl", "4i", 0.2578, 0, 0.7542], ["Cl", "8j", 0.2448, 0.3313, 0.7433]], "relaxed_in": "r²SCAN+rVV10", "starting_structure": "a calculated one from the Alexandria database"}, "ground_state": {"method": "r²SCAN+rVV10", "program": "dft", "energy_above_hull_meV_per_atom": 94, "magnetic_order": "none"}, "notes_on_the_results": {"notes": ["Without the coupling, neither edge is a threefold level that lies clear of the other bands, so no split-off energy is given."]}, "run_times": {"this_property": ["r²SCAN single point (12 atoms, 3×3×3 k-mesh): 7 s on 4 vCPUs (Intel Xeon).", "r²SCAN single point (12 atoms, 5×5×5 k-mesh): 8 s on 16 vCPUs (Intel Xeon).", "r²SCAN single point with band energies, 2 runs (12 atoms, 3×3×3 k-mesh): 6 s (bands at 52 k-points) and 13 s (bands at 81 k-points) on 16 vCPUs (Intel Xeon).", "r²SCAN+SOC single point with band energies (12 atoms, 3×3×3 k-mesh, with a search for the band edges over many further k-points): 11 s on 16 vCPUs (Intel Xeon).", "Together these used 11 vCPU-minutes."]}}